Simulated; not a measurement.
{"formula": "AgCoTe2", "space_group": "R-3m", "property": "Bader charges", "method": {"name": "r²SCAN+rVV10, with Bader's analysis of the density", "program": "our DFT code", "known_error": "In our tests on over 100 crystals, our DFT code's and VASP's mean charges of an element differed by 0.01 e in the median, and by about 0.3 e at most, in perchlorates, where our DFT code's match a calculation with all the electrons."}, "notes": ["A Bader charge is not an oxidation state: in a salt it's usually smaller, and in an alloy it also counts how the atoms share the space.", "Our own script averages the atoms' charges, and gives any maximum of the density on a bond between two like atoms of a non-metal or metalloid to those atoms.", "Electrons between the atoms, as in an electride, count as an atom's unless the density has a maximum there.", "The values leave out spin–orbit coupling."], "structure": {"cell": {"a": 3.768, "c": 23.825}, "sites": [["Ag", "3a", 0, 0, 0], ["Co", "3b", 0, 0, 0.5], ["Te", "6c", 0, 0, 0.1116]], "relaxed_in": "r²SCAN+rVV10", "starting_structure": "a calculated one from the Alexandria database"}, "values": {"mean_charges_e": {"Ag": 0.08, "Co": 0.19, "Te": -0.13}, "mean_basin_volumes_Å3": {"Ag": 29.2, "Co": 11.8, "Te": 28.3}}, "ground_state": {"method": "r²SCAN+rVV10", "program": "our DFT code", "energy_above_hull_meV_per_atom": 134, "magnetic_order": "none"}, "run_times": {"this_property": ["Our DFT code, r²SCAN+rVV10 single point with Bader charges (4 atoms, 2,700 k-points): 52 s on 4 vCPUs (Intel Xeon)."]}}